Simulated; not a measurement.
{"formula": "TlAgPuBr5", "space_group": "C2/c", "property": "relaxed structure and formation energy", "method": {"name": "r²SCAN+U (U = 1 eV on Pu)", "program": "dft", "known_error": "On 18 oxides and halides of Np and Pu in our tests, each left out of the fit of its elements' energies, it missed measured formation enthalpies by 0.04 eV per atom on average, but, partly against estimated enthalpies, it put some halides 0.05 to 0.27 too low."}, "notes": ["A learned potential took the relaxation's first steps, and DFT finished it. No distortion of lower symmetry was looked for, except any that an order of spins or orbitals brings, so the crystal may be unstable against one.", "The values with spin–orbit coupling rest on a further run, with no atom moved and the spins started along c. All the others leave it out.", "The hull is built from a list of measured and predicted phases of these elements, in the same method. Most of those were relaxed by a learned potential and then loosely by DFT, which in a few left the potential's cell as it was.", "The energies of the metals with a U, and of O₂, F₂ and Cl₂, each have a shift that is fitted to measured formation enthalpies.", "The density takes Pu's mass number as 244.", "A label such as Br1 counts that element's sites, in the structure's order.", "The formation energy is relative to hcp Tl, fcc Ag, Pu's fitted energy and solid Br₂.", "Our list of phases has no other structure of this formula, so none was compared.", "The moments on plutonium are the spins alone, without the orbital moment, which opposes the spin and is usually as large or larger. The real moments on plutonium, and their order, may be quite different, or they may vanish. With five 5f electrons plutonium's real moment is about 1 μB at most, and with six it is zero, so a larger spin here doesn't mean a larger real moment.", "Plutonium has no stable isotope, so this crystal is radioactive.", "The formation energy isn't corrected for spin–orbit coupling.", "In our tests on NpO₂ and PuO₂, the gap in r²SCAN+U was 0.9 to 1.4 eV too narrow (against the measured gaps in McCleskey et al., J. Appl. Phys. 113, 013515, 2013).", "With spin–orbit coupling a gap in r²SCAN+U is usually too narrow, so it needn't be nearer the real one than the gap without.", "r²SCAN+U can choose the wrong magnetic order, or give one to a crystal that really has none."], "caution": "Some of these results are doubtful; see the notes after them.", "values": {"formation_energy_eV_per_atom": -1.331, "energy_above_hull_meV_per_atom": 44, "band_gap_eV": 1.84, "gap_is_direct": true, "least_direct_gap_eV": 1.84, "density_g_per_cm3": 5.55, "volume_Å3_per_atom": 35.76, "magnetic_order": "ferromagnetic", "kind_of_order_is_decided_in_this_method": false, "net_moment_μB_per_formula_unit": 5.0, "band_gap_with_spin_orbit_eV": 1.7, "dimensions_of_bonding": 3, "is_polar": false, "nearest_neighbours_Å": {"Ag–Br": 2.7, "Pu–Br": 2.86, "Tl–Br": 3.28}, "neighbours": {"Tl": "5 Br (2 at 3.28, 2 at 3.40 and 1 at 3.44 Å) [2 more Br at 3.98 Å]", "Ag": "4 Br at 2.70 Å [AgBr₄ tetrahedron, angles 98 to 120°]", "Pu": "6 Br (2 at 2.86, 2 at 2.89 and 2 at 2.91 Å) [PuBr₆ octahedron, angles 83 to 97°]", "Br1": "2 Pu at 2.91 Å (128° apart) and 1 Tl at 3.44 Å", "Br2": "1 Ag at 2.70 Å, 1 Pu at 2.86 Å and 1 Tl at 3.28 Å", "Br3": "1 Ag at 2.70 Å, 1 Pu at 2.89 Å and 1 Tl at 3.40 Å"}, "shortest_distances_of_other_pairs_Å": {"Tl–Ag": 3.82}, "lowest_mixture_of_other_formulas": [{"formula": "Tl2PuBr5", "space_group": "Pnma", "share_of_atoms": 0.5, "formation_energy_eV_per_atom": -1.531, "structure_is_from": "Alexandria"}, {"formula": "AgBr", "space_group": "Fm-3m", "share_of_atoms": 0.25, "formation_energy_eV_per_atom": -0.456, "structure_is_from": "the Materials Project"}, {"formula": "PuBr3", "space_group": "C2/m", "share_of_atoms": 0.25, "formation_energy_eV_per_atom": -1.983, "structure_is_from": "the Materials Project"}], "energy_above_that_mixture_meV_per_atom": 44}, "structure": {"cell": {"a": 9.167, "b": 12.651, "c": 10.484, "beta": 109.76}, "sites": [["Tl", "4e", 0, 0.3727, 0.25], ["Ag", "4e", 0, 0.6746, 0.25], ["Pu", "4a", 0, 0, 0], ["Br", "4e", 0, 0.1007, 0.25], ["Br", "8f", 0.1348, 0.1961, 0.6183], ["Br", "8f", 0.188, 0.4317, 0.9663]], "relaxed_in": "r²SCAN+U (U = 1 eV on Pu)", "before_relaxation": {"source": "a calculated one from the Alexandria database", "space_group": "C2/c", "cell": {"a": 9.437, "b": 12.899, "c": 10.82, "beta": 113.31}, "sites": [["Tl", "4e", 0, 0.3543, 0.25], ["Ag", "4e", 0, 0.6922, 0.25], ["Pu", "4a", 0, 0, 0], ["Br", "4e", 0, 0.0815, 0.25], ["Br", "8f", 0.1207, 0.2016, 0.6023], ["Br", "8f", 0.1858, 0.4432, 0.9416]]}}, "notes_on_the_results": {"notes": ["Through its 5 Br, Tl shares edges with 1 Ag and 2 Pu, and corners with 2 Ag and 2 Pu. Through its 4 Br, Ag shares an edge with 1 Tl, and corners with 2 Tl and 4 Pu. Through its 6 Br, Pu shares edges with 2 Tl, and corners with 2 Tl, 4 Ag and 2 Pu (Pu–Br–Pu 128°).", "The magnetic order is undecided, since the lowest states are too close to rank with confidence.", "Occupations of the f shells' natural orbitals, out of 1 for each spin, with U = 1 eV on Pu: Pu, majority 1.00 × 2, 0.99 × 3, 0.08, 0.07 and minority 0.04 × 2, 0.03, 0.02, 0.01 × 2, 0.00. These 5f orbitals are found without spin–orbit coupling, which would mix them, so the real states are combinations of them.", "The electrons with a U may settle in several states, and this is the lowest that a search found in this cell.", "The band gap is direct, at Γ. Both edges of the gap belong to the majority spin. The conduction bands are as low at a point near k = (0.38, 0, −0.05), to within 0.01 eV. Here k is in the reciprocal axes of the conventional cell."]}, "run_times": {"relaxation_and_ground_state": ["The learned potential PET-OMat, first guess at the structure, which DFT may not use (16 atoms): 15 s on 4 vCPUs (AMD EPYC).", "r²SCAN+U single point, 9 runs (16 atoms, spin-polarised): from 44 s (12 k-points, light settings) to 2.9 min (18 k-points) on 4 vCPUs (Intel Xeon), summing to 14 min.", "r²SCAN+U single point, 5 runs (32 atoms, spin-polarised, light settings): from 27 s (6 k-points) to 1.7 min (9 k-points) on 16 vCPUs (Intel Xeon), summing to 4.1 min.", "r²SCAN+U search for the lowest filling of the orbitals, 2 runs (16 atoms, 9 k-points, spin-polarised, light settings): 81 s to 1.8 min each on 4 vCPUs (Intel Xeon).", "r²SCAN+U relaxation, 5 runs (spin-polarised): from 5.7 min (16 atoms, 84 k-points, 2 steps) to 15 min (32 atoms, 48 k-points, 2 steps) on 16 vCPUs (Intel Xeon), summing to 56 min.", "r²SCAN+U single point with band energies, 3 runs (16 atoms, spin-polarised): from 43 s (12 k-points, bands at 18 k-points) to 2.8 min (96 k-points, bands at 55 k-points) on 16 vCPUs (Intel Xeon), summing to 5.6 min.", "r²SCAN+U+SOC single point with band energies, 2 runs (16 atoms, 12 k-points): 4.1 min (bands at 18 k-points) and 34 min (with a search for the band edges over many further k-points) on 16 vCPUs (Intel Xeon).", "Together these used 29 vCPU-hours."]}}